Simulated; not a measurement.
{"formula": "AuSb2O6", "space_group": "P4_2/mnm", "property": "electric field gradients and quadrupole couplings", "method": {"name": "r²SCAN", "program": "dft", "known_error": "These runs use the DFT code's usual PAW data, as the ground state did."}, "notes": ["The gradients are for atoms at rest. Vzz is the tensor's principal value of largest size. A coupling is the size of eQVzz/h, for the isotope's tabulated quadrupole moment Q (Stone, IAEA, INDC(NDS)-0833, 2021). A site's number counts its element's sites in the structure's order.", "Spin–orbit coupling is left out, which can move the gradients at and beside Au and Sb. In our tests it moved some heavy elements' by next to nothing, and Bi's in Bi₂Se₃ by over half.", "The gradients are those of the magnetic state, whose order, uneven filling of the orbitals or slight distortion can give a site a gradient or an asymmetry that the structure's symmetry forbids. Where it makes a site's atoms differ, the largest is given. An NQR line leaves out the hyperfine field of that order, which would split it.", "The remaining notes are on the crystal's structure and ground state.", "Without a U, r²SCAN can turn an insulating oxide or halide with moments into a metal.", "r²SCAN can give a metal moments that are too large, or that the real one lacks, and can choose the wrong order."], "caution": "Some of these results are doubtful; see the notes after them.", "values": {"sites": {"Au": {"Vzz_1e21_V_per_m2": 30.6, "asymmetry": 0.18, "Vzz_axis": "at right angles to c (towards a neighbouring O)", "isotope": "197Au", "quadrupole_coupling_size_MHz": 404, "highest_NQR_line_MHz": 203}, "Sb": {"Vzz_1e21_V_per_m2": -4.84, "asymmetry": 0.64, "isotope": "121Sb", "quadrupole_coupling_size_MHz": 63.6, "highest_NQR_line_MHz": 17.9}, "O1": {"Vzz_1e21_V_per_m2": -13.8, "asymmetry": 0.11, "isotope": "17O", "quadrupole_coupling_size_MHz": 8.54, "highest_NQR_line_MHz": 2.56}, "O2": {"Vzz_1e21_V_per_m2": -12.8, "asymmetry": 0.92, "isotope": "17O", "quadrupole_coupling_size_MHz": 7.92, "highest_NQR_line_MHz": 2.12}}}, "structure": {"cell": {"a": 4.761, "c": 9.802}, "sites": [["Au", "2a", 0, 0, 0], ["Sb", "4e", 0, 0, 0.3317], ["O", "4f", 0.3189, 0.3189, 0], ["O", "8j", 0.2917, 0.2917, 0.3137]], "relaxed_in": "r²SCAN", "starting_structure": "a calculated one from the Alexandria database"}, "ground_state": {"method": "r²SCAN", "program": "dft", "energy_above_hull_meV_per_atom": 109, "magnetic_order": "antiferromagnetic"}, "notes_on_the_results": {"notes": ["By Löwdin's projections in the DFT code, Au's d orbitals hold 9.31 electrons, and dxy + dx²−y² − (dxz + dyz)/2 − dz² is +0.50, with z along the axis of Vzz. These counts move charge from anions to cations, so they compare only between sites with like neighbours, and to about 0.03 electron. A positive imbalance makes Vzz more positive, but uneven p orbitals, which aren't counted, often outweigh it.", "The gradient at Au is less sure than the known error says. Those of linear gold(I) were 11 to 38% too small, and those of square-planar gold(III) up to 1.9 mm/s off, most of all where the measured one is near zero.", "At Sb, O1 and O2, a coarser mesh of k-points may change the gradient by up to a quarter, or by 0.04 × 10²¹ V/m² where it is small.", "Where the asymmetry is near 1, Vzz's sign and axis say little.", "The remaining notes are on the crystal's structure and ground state.", "Another structure of this formula, one built by analogy with a form of CuSb₂O₆, in space group P2_1/c, lies 13 meV per atom below the crystal."]}, "run_times": {"this_property": ["r²SCAN single point with electric field gradients (36 atoms, 224 k-points, spin-polarised): 2.6 min on 16 vCPUs (Intel Xeon).", "r²SCAN single point with electric field gradients on a coarser k-mesh as a check (36 atoms, 108 k-points, spin-polarised): 78 s on 16 vCPUs (Intel Xeon).", "r²SCAN single point (36 atoms, 192 k-points, spin-polarised): 2.4 min on 16 vCPUs (Intel Xeon).", "Together these used 1.7 vCPU-hours."]}}